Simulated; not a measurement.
{"formula": "MnRhPt6", "space_group": "P4/mmm", "property": "orbital make-up of the electronic states", "method": {"name": "r²SCAN, with Löwdin's projections of the states", "program": "our DFT code", "known_error": "In our tests on 61 crystals, our DFT code and VASP agreed within 0.05 eV on a centre and 1 point on a share nine times in ten, but another choice of orbitals often changes a share by 10 to 60% of itself, and typically moves a centre by 0.1 eV, or by 0.3 for an early metal's d and 0.7 for a metal's p."}, "notes": ["Our DFT code projects the states on free atoms' orbitals, made orthogonal by Löwdin's method, and our own script averages over energy, so counts and shares are approximate.", "A shell's centre is the mean energy of the middle 80% of its filled states, over all its element's atoms, and its marks are the means around their 10% and 90% points. Its count includes its share of the bonds, so a formally empty shell has one too.", "Energies are from the Fermi level, and states are counted down to −12 eV. A shell may have gaps between its marks, so its centre is a mean and needn't be a level. Weight in a distant band can pull a mark far out, and the centre too.", "Densities of states are of both spins, and are converged to about 5%, except beside narrow peaks and in dips. Those at the Fermi level are averaged over about 0.1 eV, so beside a steep edge they take in its tail.", "The rest of the states lies in shells that aren't named, such as most elements' outer s, or in no orbital, as between the atoms. Most metals' empty p shells aren't projected on, so their neighbours' counts and shares take in part of that weight.", "These states are calculated without spin–orbit coupling, which would split Pt 5d.", "The remaining notes are on the crystal's structure and ground state.", "The magnetic orders were compared without spin–orbit coupling, which is strong on Rh, and can change which is lowest.", "r²SCAN can give a metal moments that are too large, or that the real one lacks, and can choose the wrong order."], "values": {"filled_shells": {"Mn 3d": {"electrons_per_atom": 5.4, "centre_eV": -3.03, "lower_mark_eV": -5.4, "upper_mark_eV": -1.1}, "Rh 4d": {"electrons_per_atom": 8.2, "centre_eV": -2.71, "lower_mark_eV": -5.8, "upper_mark_eV": -0.4}, "Pt 5d": {"electrons_per_atom": 9.0, "centre_eV": -3.55, "lower_mark_eV": -6.1, "upper_mark_eV": -0.9}}, "states_at_the_fermi_level_per_eV_per_atom": 1.29, "mean_states_per_eV_per_atom_in_ranges_from_the_fermi_level": {"−1.5 to 0 eV": 1.13, "−0.3 to 0 eV": 1.1, "0 to 0.3 eV": 1.07, "0 to 1.5 eV": 0.56}, "shares_at_the_fermi_level_percent": {"Pt 5d": 71, "Rh 4d": 21, "Mn 3d": 2, "the rest": 6}, "states_at_the_fermi_level_per_eV_per_atom_of_its_element": {"Mn 3d": 0.22, "Rh 4d": 2.19, "Pt 5d": 1.21}}, "structure": {"cell": {"a": 5.532, "c": 3.919}, "sites": [["Mn", "1a", 0, 0, 0], ["Rh", "1c", 0.5, 0.5, 0], ["Pt", "2f", 0, 0.5, 0], ["Pt", "4k", 0.2495, 0.2495, 0.5]], "relaxed_in": "r²SCAN", "starting_structure": "a calculated one from the Alexandria database"}, "ground_state": {"method": "r²SCAN", "program": "our DFT code", "energy_above_hull_meV_per_atom": 28, "magnetic_order": "antiferromagnetic"}, "notes_on_the_results": {"notes": ["Within 1.5 eV of the Fermi level the density of states, per eV and atom and averaged over about 0.1 eV, is highest (1.30) at +0.05 eV. Within 1.5 eV of the Fermi level it is lowest (0.23) at the upper end of that range.", "The remaining notes are on the crystal's structure and ground state.", "The crystal lies 28 meV per atom above another structure of this formula, one built by analogy with a form of MnPt₆Cu, in space group Fm-3m."]}, "run_times": {"this_property": ["Our DFT code, r²SCAN single point with density of states (16 atoms, 245 k-points, 1,296-point k-mesh for the density of states, spin-polarised): 54 s on 16 vCPUs (Intel Xeon)."]}}